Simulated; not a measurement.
{"formula": "Nb9O21(PO4)", "space_group": "I-4", "property": "surface energy and band edges", "of": {"face": "(1 0 0)", "termination": "half a plane of O, with NbO2 at 0.51 Å beneath it as cut"}, "method": {"name": "r²SCAN on a slab, with HSE06 for the band edges that are marked so", "program": "dft", "known_error": "In our tests on ten faces, ionisation energies were on average 0.4 eV off in HSE06 and 0.8 in r²SCAN, and up to 1.1 and 1.7 too low (MgO), and seven faces' affinities 0.3 and 0.4 eV off on average, and up to 0.9 and 1.2; the surface energy is untested."}, "notes": ["The cut leaves half of one plane on each side, and a face that ends in a whole plane can have very different values.", "The cut breaks 13.4 Nb–O (1.97 to 2.30 Å) bonds per nm², for the two new faces together.", "The slab is bare and stoichiometric. A learned potential (PET-OMat) chose its cut and starting positions, from which r²SCAN relaxed it, with its middle held. A reconstruction may have been missed.", "The remaining notes are on the crystal's structure and ground state.", "The gap in r²SCAN is typically 20 to 30% too narrow, by our tests."], "values": {"surface_energy_J_per_m2": 0.98, "ionisation_energy_eV": 7.67, "electron_affinity_eV": 4.97, "ionisation_energy_hse06_eV": 8.43, "electron_affinity_hse06_eV": 4.74, "gap_at_face_eV": 2.7, "tensile_surface_stress_averaged_over_directions_N_per_m": 1.2, "outer_atoms_move_out_from_slab_middle_A": {"O": 0.06}}, "structure": {"cell": {"a": 15.671, "c": 3.823}, "sites": [["Nb", "2a", 0, 0, 0], ["Nb", "8g", 0.1093, 0.2181, -0.0068], ["Nb", "8g", 0.1131, 0.6709, -0.0036], ["P", "2c", 0, 0.5, 0.25], ["O", "2b", 0, 0, 0.5], ["O", "8g", 0.0106, 0.7198, -0.0097], ["O", "8g", 0.0508, 0.4352, 0.469], ["O", "8g", 0.053, 0.116, -0.0023], ["O", "8g", 0.1128, 0.252, 0.4912], ["O", "8g", 0.1554, 0.3553, -0.0095], ["O", "8g", 0.1753, 0.7799, 0.0175]], "relaxed_in": "r²SCAN", "starting_structure": "a measured one from the Crystallography Open Database", "slab": {"atoms": 105, "thickness_A": 23.5, "surface_cell": {"a": 3.82, "b": 15.67, "gamma": 90.0}}}, "ground_state": {"method": "r²SCAN", "program": "dft", "energy_above_hull_meV_per_atom": 0, "magnetic_order": "none"}, "run_times": {"this_property": ["The learned potential PET-OMat, first guess at the structure, which DFT may not use (35 atoms): 13 s on 4 vCPUs (AMD EPYC).", "The learned potential PET-OMat, screening and relaxations of candidate slabs, 7 runs: from 11 s (at most 128 atoms) to 11 min (at most 128 atoms, 7 faces) on 16 vCPUs, summing to 42 min.", "r²SCAN single point, 24 runs: from 16 s (70 atoms, 4 k-points, cell with vacuum) to 13 min (175 atoms, 25 k-points, cell with vacuum) on 16 vCPUs (AMD EPYC), summing to 81 min.", "r²SCAN single point, 5 runs (35 atoms): from 50 s (32 k-points) to 79 s (48 k-points) on 4 vCPUs (AMD EPYC), summing to 5.3 min.", "r²SCAN single point, 2 runs (210 atoms, 25 k-points, cell with vacuum): 9.8 to 10 min each on 32 vCPUs (AMD EPYC).", "r²SCAN relaxation in a fixed cell, 7 runs (cell with vacuum): from 57 s (70 atoms, 10 k-points, 8 steps) to 15 min (175 atoms, 20 k-points, 11 steps) on 16 vCPUs (AMD EPYC), summing to 32 min.", "r²SCAN single point with band energies, 2 runs (cell with vacuum): 2.7 min (105 atoms, 12 k-points, bands at 21 k-points) and 5.0 min (175 atoms, 6 k-points, bands at 15 k-points) on 16 vCPUs (AMD EPYC).", "r²SCAN single point with band energies (35 atoms, 24 k-points, bands at 1 k-point): 30 s on 4 vCPUs (AMD EPYC).", "HSE06 single point with band energies (35 atoms, 24 k-points, bands at 4 k-points): 96 s on 16 vCPUs (AMD EPYC).", "HSE06 single point, 3 runs (cell with vacuum): from 2.0 min (70 atoms, 4 k-points) to 12 min (105 atoms, 6 k-points) on 16 vCPUs (AMD EPYC), summing to 20 min.", "Together these used 60 vCPU-hours.", "These runs were for 10 cuts of its faces together."]}}